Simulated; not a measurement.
{"series": "exchange with a surface group, as the face changes (reaction: SiH₄(g) + H* → SiH₃* + H₂(g); crystal: 4H-SiC; cover of the other sites: H)", "what_changes": "the face", "about": "These values are gathered from the members' own records, and the series may have further members that aren't given here. A pair of members is compared in the methods that have both. The methods disagree on it if two put it in opposite orders, each by more than any stated margin, and it's otherwise too close to tell if one is within that margin. Signs are counted likewise. A percentage is null where the mean size is within the margin. Agreement between methods doesn't show that they're right.", "quantities": [{"quantity": "the largest rise on the whole way from the reactants to the products, any desorption included, in eV", "methods_and_checks": ["Plane-wave PAW DFT on slabs in VASP 6.6.1, with no zero-point terms. A learned potential proposed the structures, r²SCAN+rVV10 converged them, and any other method is a single point on those. This sort of step hasn't been checked against measurements. Where 17 of our saddles' energies from the gas were set against experiments, mostly for small molecules on silicon and metals, r²SCAN+rVV10 was off by 0.38 eV on average (70% of their mean size), and too low in 16. On the same structures the error was 0.30 eV (55%) in rev-vdW-DF2, 0.28 eV (51%) in RPBE. These checks, and any counts of repeated searches, are from calculations in our DFT code, another code. On our DFT code's structures for 81 cases, VASP's barriers and energies differed from that code's by a mean 0.016 eV in r²SCAN+rVV10 (1.4% of their mean size), by 0.009 eV or less in HSE06-D3(BJ) and RPBE (under 1%), and by 0.031 eV in rev-vdW-DF2 (3%). In the 38 quickest of 64 cases that were repeated whole, r²SCAN+rVV10's values differed by a median 0.013 eV (1%). But three of those searches ended with another path or site, and had values up to fourfold, or 1.5 eV, apart. RPBE has no dispersion term, so can put a state that dispersion binds, as it does a large adsorbed molecule, far too high. The methods' agreement is therefore also counted without it. A value “on a cluster” is a hybrid's on the slab, corrected to the named method on a cluster that is cut from it, and so isn't independent of that hybrid's."], "members": [{"member": "(000-1), at a surface C atom", "note": "Its own record lists a doubt.", "r²SCAN+rVV10": 2.88, "CCSD(T) on a cluster": 3.0, "HSE06-D3(BJ)": 2.9, "rev-vdW-DF2": 2.66, "RPBE": 3.09, "ωB97M-V on a cluster": 3.06}, {"member": "(11-20), at a surface Si atom", "note": "Its own record lists a doubt. One of its bonds parts where no saddle was located, so its value may be too low.", "r²SCAN+rVV10": 2.35, "CCSD(T) on a cluster": 2.59, "HSE06-D3(BJ)": 2.4, "rev-vdW-DF2": 2.23, "RPBE": 2.36, "ωB97M-V on a cluster": 2.52}], "agreement": {"margin": 0.03, "all methods but CCSD(T) on a cluster and RPBE and ωB97M-V on a cluster": {"on_each_member's_sign": {"agree": 2, "disagree": 0}, "on_each_pair's_order": {"agree": 1, "disagree": 0}}, "all methods": {"on_each_member's_sign": {"agree": 2, "disagree": 0}, "on_each_pair's_order": {"agree": 1, "disagree": 0}}, "HSE06-D3(BJ) against r²SCAN+rVV10": {"on_each_member's_sign": {"agree": 2, "disagree": 0}, "on_each_pair's_order": {"agree": 1, "disagree": 0}, "mean_difference": 0.035, "mean_absolute_difference_as_percent_of_the_mean_size": 1.3, "mean_absolute_difference_in_changes_between_members_as_percent_of_their_mean_size": 5.7}, "rev-vdW-DF2 against r²SCAN+rVV10": {"on_each_member's_sign": {"agree": 2, "disagree": 0}, "on_each_pair's_order": {"agree": 1, "disagree": 0}, "mean_difference": -0.17, "mean_absolute_difference_as_percent_of_the_mean_size": 6.5, "mean_absolute_difference_in_changes_between_members_as_percent_of_their_mean_size": 18.9}, "CCSD(T) on a cluster against r²SCAN+rVV10": {"on_each_member's_sign": {"agree": 2, "disagree": 0}, "on_each_pair's_order": {"agree": 1, "disagree": 0}, "mean_difference": 0.18, "mean_absolute_difference_as_percent_of_the_mean_size": 6.9, "mean_absolute_difference_in_changes_between_members_as_percent_of_their_mean_size": 22.6}, "RPBE against r²SCAN+rVV10": {"on_each_member's_sign": {"agree": 2, "disagree": 0}, "on_each_pair's_order": {"agree": 1, "disagree": 0}, "mean_difference": 0.11, "mean_absolute_difference_as_percent_of_the_mean_size": 4.2, "mean_absolute_difference_in_changes_between_members_as_percent_of_their_mean_size": 37.7}, "ωB97M-V on a cluster against r²SCAN+rVV10": {"on_each_member's_sign": {"agree": 2, "disagree": 0}, "on_each_pair's_order": {"agree": 1, "disagree": 0}, "mean_difference": 0.175, "mean_absolute_difference_as_percent_of_the_mean_size": 6.7, "mean_absolute_difference_in_changes_between_members_as_percent_of_their_mean_size": 1.9}}}, {"quantity": "the adsorption energy, in eV", "methods_and_checks": ["Plane-wave PAW DFT on slabs in VASP 6.6.1, with no zero-point terms. A learned potential proposed the structures, r²SCAN+rVV10 converged them, and any other method is a single point on those. This sort of step hasn't been checked against measurements. Where 17 of our saddles' energies from the gas were set against experiments, mostly for small molecules on silicon and metals, r²SCAN+rVV10 was off by 0.38 eV on average (70% of their mean size), and too low in 16. On the same structures the error was 0.30 eV (55%) in rev-vdW-DF2, 0.28 eV (51%) in RPBE. These checks, and any counts of repeated searches, are from calculations in our DFT code, another code. On our DFT code's structures for 81 cases, VASP's barriers and energies differed from that code's by a mean 0.016 eV in r²SCAN+rVV10 (1.4% of their mean size), by 0.009 eV or less in HSE06-D3(BJ) and RPBE (under 1%), and by 0.031 eV in rev-vdW-DF2 (3%). In the 38 quickest of 64 cases that were repeated whole, r²SCAN+rVV10's values differed by a median 0.013 eV (1%). But three of those searches ended with another path or site, and had values up to fourfold, or 1.5 eV, apart. RPBE has no dispersion term, so can put a state that dispersion binds, as it does a large adsorbed molecule, far too high. The methods' agreement is therefore also counted without it. A value “on a cluster” is a hybrid's on the slab, corrected to the named method on a cluster that is cut from it, and so isn't independent of that hybrid's."], "members": [{"member": "(000-1), at a surface C atom", "note": "Its own record lists a doubt.", "r²SCAN+rVV10": -0.16, "CCSD(T) on a cluster": -0.21, "HSE06-D3(BJ)": -0.25, "rev-vdW-DF2": -0.18, "RPBE": 0.08, "ωB97M-V on a cluster": -0.22}, {"member": "(11-20), at a surface Si atom", "note": "Its own record lists a doubt.", "r²SCAN+rVV10": -0.19, "CCSD(T) on a cluster": -0.25, "HSE06-D3(BJ)": -0.26, "rev-vdW-DF2": -0.2, "RPBE": 0.1, "ωB97M-V on a cluster": -0.25}], "agreement": {"margin": 0.03, "all methods but CCSD(T) on a cluster and RPBE and ωB97M-V on a cluster": {"on_each_member's_sign": {"agree": 2, "disagree": 0}, "on_each_pair's_order": {"agree": 0, "disagree": 0, "too_close_to_tell": 1}}, "all methods": {"on_each_member's_sign": {"agree": 0, "disagree": 2}, "on_each_pair's_order": {"agree": 0, "disagree": 0, "too_close_to_tell": 1}}, "HSE06-D3(BJ) against r²SCAN+rVV10": {"on_each_member's_sign": {"agree": 2, "disagree": 0}, "on_each_pair's_order": {"agree": 0, "disagree": 0, "too_close_to_tell": 1}, "mean_difference": -0.08, "mean_absolute_difference_as_percent_of_the_mean_size": 45.7, "mean_absolute_difference_in_changes_between_members_as_percent_of_their_mean_size": null}, "rev-vdW-DF2 against r²SCAN+rVV10": {"on_each_member's_sign": {"agree": 2, "disagree": 0}, "on_each_pair's_order": {"agree": 0, "disagree": 0, "too_close_to_tell": 1}, "mean_difference": -0.015, "mean_absolute_difference_as_percent_of_the_mean_size": 8.6, "mean_absolute_difference_in_changes_between_members_as_percent_of_their_mean_size": null}, "CCSD(T) on a cluster against r²SCAN+rVV10": {"on_each_member's_sign": {"agree": 2, "disagree": 0}, "on_each_pair's_order": {"agree": 0, "disagree": 0, "too_close_to_tell": 1}, "mean_difference": -0.055, "mean_absolute_difference_as_percent_of_the_mean_size": 31.4, "mean_absolute_difference_in_changes_between_members_as_percent_of_their_mean_size": null}, "RPBE against r²SCAN+rVV10": {"on_each_member's_sign": {"agree": 0, "disagree": 2}, "on_each_pair's_order": {"agree": 0, "disagree": 0, "too_close_to_tell": 1}, "mean_difference": 0.265, "mean_absolute_difference_as_percent_of_the_mean_size": 151.4, "mean_absolute_difference_in_changes_between_members_as_percent_of_their_mean_size": null}, "ωB97M-V on a cluster against r²SCAN+rVV10": {"on_each_member's_sign": {"agree": 2, "disagree": 0}, "on_each_pair's_order": {"agree": 0, "disagree": 0, "too_close_to_tell": 1}, "mean_difference": -0.06, "mean_absolute_difference_as_percent_of_the_mean_size": 34.3, "mean_absolute_difference_in_changes_between_members_as_percent_of_their_mean_size": null}}}, {"quantity": "the reaction energy, in eV", "methods_and_checks": ["Plane-wave PAW DFT on slabs in VASP 6.6.1, with no zero-point terms. A learned potential proposed the structures, r²SCAN+rVV10 converged them, and any other method is a single point on those. This sort of step hasn't been checked against measurements. Where 17 of our saddles' energies from the gas were set against experiments, mostly for small molecules on silicon and metals, r²SCAN+rVV10 was off by 0.38 eV on average (70% of their mean size), and too low in 16. On the same structures the error was 0.30 eV (55%) in rev-vdW-DF2, 0.28 eV (51%) in RPBE. These checks, and any counts of repeated searches, are from calculations in our DFT code, another code. On our DFT code's structures for 81 cases, VASP's barriers and energies differed from that code's by a mean 0.016 eV in r²SCAN+rVV10 (1.4% of their mean size), by 0.009 eV or less in HSE06-D3(BJ) and RPBE (under 1%), and by 0.031 eV in rev-vdW-DF2 (3%). In the 38 quickest of 64 cases that were repeated whole, r²SCAN+rVV10's values differed by a median 0.013 eV (1%). But three of those searches ended with another path or site, and had values up to fourfold, or 1.5 eV, apart. RPBE has no dispersion term, so can put a state that dispersion binds, as it does a large adsorbed molecule, far too high. The methods' agreement is therefore also counted without it. A value “on a cluster” is a hybrid's on the slab, corrected to the named method on a cluster that is cut from it, and so isn't independent of that hybrid's."], "members": [{"member": "(000-1), at a surface C atom", "note": "Its own record lists a doubt.", "r²SCAN+rVV10": -0.2, "CCSD(T) on a cluster": -0.3, "HSE06-D3(BJ)": -0.31, "rev-vdW-DF2": -0.24, "RPBE": 0.27, "ωB97M-V on a cluster": -0.29}, {"member": "(11-20), at a surface Si atom", "note": "Its own record lists a doubt.", "r²SCAN+rVV10": 0.18, "CCSD(T) on a cluster": 0.16, "HSE06-D3(BJ)": 0.04, "rev-vdW-DF2": 0.09, "RPBE": 0.5, "ωB97M-V on a cluster": 0.18}], "agreement": {"margin": 0.03, "all methods but CCSD(T) on a cluster and RPBE and ωB97M-V on a cluster": {"on_each_member's_sign": {"agree": 2, "disagree": 0}, "on_each_pair's_order": {"agree": 1, "disagree": 0}}, "all methods": {"on_each_member's_sign": {"agree": 1, "disagree": 1}, "on_each_pair's_order": {"agree": 1, "disagree": 0}}, "HSE06-D3(BJ) against r²SCAN+rVV10": {"on_each_member's_sign": {"agree": 2, "disagree": 0}, "on_each_pair's_order": {"agree": 1, "disagree": 0}, "mean_difference": -0.125, "mean_absolute_difference_as_percent_of_the_mean_size": 65.8, "mean_absolute_difference_in_changes_between_members_as_percent_of_their_mean_size": 7.9}, "rev-vdW-DF2 against r²SCAN+rVV10": {"on_each_member's_sign": {"agree": 2, "disagree": 0}, "on_each_pair's_order": {"agree": 1, "disagree": 0}, "mean_difference": -0.065, "mean_absolute_difference_as_percent_of_the_mean_size": 34.2, "mean_absolute_difference_in_changes_between_members_as_percent_of_their_mean_size": 13.2}, "CCSD(T) on a cluster against r²SCAN+rVV10": {"on_each_member's_sign": {"agree": 2, "disagree": 0}, "on_each_pair's_order": {"agree": 1, "disagree": 0}, "mean_difference": -0.06, "mean_absolute_difference_as_percent_of_the_mean_size": 31.6, "mean_absolute_difference_in_changes_between_members_as_percent_of_their_mean_size": 21.1}, "RPBE against r²SCAN+rVV10": {"on_each_member's_sign": {"agree": 1, "disagree": 1}, "on_each_pair's_order": {"agree": 1, "disagree": 0}, "mean_difference": 0.395, "mean_absolute_difference_as_percent_of_the_mean_size": 207.9, "mean_absolute_difference_in_changes_between_members_as_percent_of_their_mean_size": 39.5}, "ωB97M-V on a cluster against r²SCAN+rVV10": {"on_each_member's_sign": {"agree": 2, "disagree": 0}, "on_each_pair's_order": {"agree": 1, "disagree": 0}, "mean_difference": -0.045, "mean_absolute_difference_as_percent_of_the_mean_size": 23.7, "mean_absolute_difference_in_changes_between_members_as_percent_of_their_mean_size": 23.7}}}]}